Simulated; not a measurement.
{"formula": "Rb2ThF6", "space_group": "P-62m", "property": "point defect", "of": {"defect": "Th on Rb's site"}, "method": {"name": "r²SCAN supercell at one k-point, searched from several starting structures in PBEsol, corrected for its size, and set against HSE06's band edges", "program": "VASP 6.6.1, with our DFT code for the band edges and the permittivity, and pydefect 0.10.1 for the correction"}, "notes": ["Charges from +3 to −1 were calculated, in a supercell of 54 atoms whose images lie 10.3 Å apart. There, at one mean-value k-point, away from Γ, VASP relaxed 23 defect structures with PBEsol, and then, with r²SCAN, the best at each charge that the defect held. A relaxation stops, often at its first step in the second functional, once it is predicted to gain under 4 meV more in the first or 8 meV in the second, and that gain is counted. One that runs out of steps may have up to 50 meV left. The size correction (after Kumagai and Oba) uses a static permittivity of 5.9 to 11.5 by axis.", "The remaining notes are on the crystal's structure and ground state.", "The gap of a halide in r²SCAN is typically 25 to 35% too narrow, by our tests."], "caution": "Some of these results are doubtful; see the notes after them.", "structure": {"cell": {"a": 6.854, "c": 3.837}, "sites": [["Rb", "2c", "1/3", "2/3", 0], ["Th", "1b", 0, 0, 0.5], ["F", "3f", 0.2201, 0, 0], ["F", "3g", 0.6657, 0, 0.5]], "relaxed_in": "r²SCAN", "starting_structure": "a measured one from the Crystallography Open Database"}, "values": {"host_band_gap_eV": 8.72, "stable_charges": null, "transition_levels": [{"charges": "+3/+2", "above_valence_band_eV": 7.23, "below_conduction_band_eV": 1.5}, {"charges": "+2/+1", "above_valence_band_eV": null, "below_conduction_band_eV": null}, {"charges": "+1/0", "above_valence_band_eV": null, "below_conduction_band_eV": null}, {"charges": "0/-1", "above_valence_band_eV": 8.23, "below_conduction_band_eV": 0.49}], "formation_energy_with_fermi_level_at_valence_band_top_eV": {"+3": -19.05, "+2": -11.83, "+1": null, "0": 3.83, "-1": 12.07}, "formation_energy_with_fermi_level_in_mid_gap_eV": -5.97, "growth_for_these_energies": {"favours_the_defect": "most", "chemical_potentials_from_elements_at_0_K_eV": {"Th": 0.0, "Rb": -0.46}, "in_equilibrium_with": ["elemental Th", "solid Rb₇Th₆F₃₁ (structure by analogy)"]}, "opposite_growth": {"chemical_potentials_from_elements_at_0_K_eV": {"Th": -18.98, "Rb": -4.68}, "in_equilibrium_with": ["F₂ gas at 1000 K and 1 bar", "solid Rb₅ThF₉ (structure by analogy)"], "adds_to_formation_energy_eV": 14.76}, "unpaired_electrons": {"+3": 0, "+2": 1, "+1": 0, "0": 3, "-1": null}, "capture_of_a_carrier": {"charge_before": 2, "captures": "hole", "zero_phonon_line_eV": 7.23, "relaxation_energy_eV": 0.83, "mean_phonon_energy_meV": 48, "huang_rhys_factor": 17.1, "classical_barrier_to_nonradiative_capture_eV": 12.39, "emission_peak_if_radiative_eV": 6.4, "emission_width_at_300_K_eV": 0.55}}, "ground_state": {"method": "r²SCAN", "program": "our DFT code", "energy_above_hull_meV_per_atom": 0, "magnetic_order": "none"}, "notes_on_the_results": {"notes": ["Aligned by the mean electrostatic potential, HSE06's valence-band top lies 1.05 eV below r²SCAN's, and its conduction-band bottom 0.54 eV above r²SCAN's, whose gap is 7.13 eV with the supercell's settings. These values leave out spin–orbit coupling, which narrows the ground state's gap by 0.04 eV. Unless it is said below, a deep level stays put while those edges move, so its depth changes by that edge's shift.", "At a charge of +3, it has 9 F at 2.43 Å, where Rb had 9 F at 2.76 to 2.98 Å. At a charge of +2, with one unpaired electron and 36% of the atoms' spin on one Th, it has 9 F at 2.46 Å, where Rb had 9 F at 2.76 to 2.98 Å. At a charge of 0, with three unpaired electrons and 52% of the atoms' spin on one Th, it has 6 F at 2.48 to 2.53 Å, where Rb had 9 F at 2.76 to 2.98 Å (of which 3 F are now 3.62 Å away), and lies 0.8 Å off the site. At a charge of −1, with four unpaired electrons and 46% of the atoms' spin on one Th, it has 6 F at 2.50 to 2.62 Å, where Rb had 9 F at 2.76 to 2.98 Å (of which 3 F are now 3.84 Å away), and lies 1.0 Å off the site, and one Rb atom has moved 0.7 Å away from the defect's site.", "At a charge of +2 the defect can capture a hole from the valence-band top, which frees 7.23 eV. The atoms then move, by 1.0 amu^½ Å in mass-weighted distance, and give 0.83 eV to phonons, so the emission peaks at 6.40 eV. Of that relaxation, 0.66 eV is the correction for the cell's size, mostly for the ions' polarisation beyond it. The motion and its forces are only those within the cell. By the forces that set off that motion, the phonons' mean energy is 48 meV, and so the Huang–Rhys factor is 17. That makes the band 0.47 eV wide at half its height in the cold, and 0.55 eV at 300 K. The two states' parabolas cross 12.4 eV up, which is the classical barrier to capture without light. Any error in HSE06's gap passes into these energies. Stiff modes rule the phonons' mean energy, so the Huang–Rhys factor is a lower bound. The hole is taken from its band's edge, though by this method it first traps itself in this crystal, by 1.81 eV, which would lower the zero-phonon line by as much. In our tests in GaN, this method's emission peaks were 0.15 to 0.9 eV too low.", "Where Th has a partly filled d or f shell, its levels are less sure, since r²SCAN misplaces such a shell. The spin isn't settled, since with two unpaired electrons the charge of −1 lies only about 0.08 eV higher than with four. Much of the conduction-band bottom lies on Th, whose 5f levels r²SCAN misplaces, so the defect's levels are less sure than usual.", "The closed shell at a charge of +1 came out unstable beside a stable open one, from whose structure it wasn't started. So a lower form or spin of it may have been missed, and its energy and levels aren't settled.", "These numbers aren't settled, and are only for information. The charges that came out stable are +3, +2, 0 and −1. With the Fermi level at the valence-band top, the formation energy came out at −3.52 eV at a charge of +1. Counted from the valence-band top, the runs put the level (+2/0) at 7.83 eV.", "F₂ is taken as no richer than at 1000 K and 1 bar, and all else is at 0 K. With the Fermi level less than 6.35 eV above the valence-band top its energy is below zero, so it would form until it had pushed the Fermi level back.", "The size correction reaches 2.8 eV, so the energy at a charge of +3 and +2 is less sure. The level (0/−1) lies inside r²SCAN's own conduction band, and would leave the gap if it moved with that edge to HSE06's. By this method, the last electron at a charge of −1 is bound hardly more deeply, if at all, than one that traps itself in the perfect crystal, which gains 1.18 eV with its self-interaction avoided. So it may belong or pass to the host, and that charge may not be stable. Its structure at a charge of +1 isn't described here, and may differ by bonds that are broken or made. Each charge's spin was chosen at a k-point that splits degenerate levels, and in PBEsol unless another came close there, so a higher one may be the true one. Only the nearest neighbours are listed, so longer bonds may be left out. HSE06 often makes so wide a gap too narrow, by a few tenths of an eV or, in the widest, by over 2 eV, so levels may lie further from one edge or both than is given, and one just inside the true gap may be missed. The edges' error also passes into the formation energies of charged states, and of those with a shallow or localised carrier."], "on_the_method": {"known_error": "This sort of defect wasn't checked systematically, but donors' levels deeper than 0.1 eV were 0.4 eV from measured ones on average, and anion vacancies' 0.6 eV; formation energies were 0.5 eV off for Schottky and Frenkel pairs, nearly all in halides, and a like calculation of neutral oxygen vacancies was 0.8 eV off."}}, "run_times": {"this_property": ["Our DFT code, r²SCAN single point (9 atoms, 96 k-points): 7 s on 4 vCPUs (AMD EPYC).", "Our DFT code, HSE06 single point with band energies (9 atoms, 45 k-points, bands at 3 k-points): 20 s on 16 vCPUs (AMD EPYC).", "Our DFT code, r²SCAN single point with band energies (9 atoms, 200 k-points, bands at 4 k-points): 10 s on 4 vCPUs (AMD EPYC).", "Our DFT code, r²SCAN DFPT Γ-point phonons, permittivity and Born charges with their ground state (9 atoms, 96 k-points, further k-points of its own for the field's response): 19 s on 16 vCPUs (AMD EPYC).", "pydefect, finite-size charge corrections, 26 runs: 1 to 5 s each on 4 vCPUs, summing to 65 s.", "Its runs, timed or not, include those on the perfect crystal, and any on an element, but not those behind its hull of competing phases."]}}